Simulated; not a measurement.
{"formula": "Tl2NpGeS4", "space_group": "P2/m", "property": "effective masses", "method": {"name": "r²SCAN+rVV10 without spin–orbit coupling or phonons, as the bare bands' conductivity masses, averaged over each edge's carriers at 300 K", "program": "The DFT code and BoltzTraP2 26.3.1", "known_error": "We have no test on magnets or on bands as narrow as its electrons', whose masses depend strongly on the functional, and whose real carriers often hop as small polarons."}, "notes": ["A carrier's mass is the harmonic mean over directions.", "The distance to the next band is the least at one k-point, among the states within 0.1 eV of the edge.", "The moments are held in their order, which a real crystal may have lost at 300 K. Another order, even of nearly the same energy, can halve or double a heavy mass.", "Values are capped at 50 mₑ. A heavier mass is only rough, and the interpolation's noise can make it far too light.", "In reality an actinide's 5f bands are much changed by spin–orbit coupling and by correlation, which are left out, so the figures for any edge that is made of them are only a rough guide.", "The remaining notes are on the crystal's structure and ground state.", "A partly filled 5f shell has several states in r²SCAN, and a calculation can end in one that is up to 0.1 eV per atom above the lowest, with another gap and another ranking of the magnetic orders.", "The ground state's moments on neptunium are the spins alone, without the orbital moments that spin–orbit coupling brings. The real moments on neptunium, and their order, may be quite different, or they may vanish.", "r²SCAN puts the filled 5f levels of neptunium too high and the empty ones too low, so the real gap may be much wider than r²SCAN's.", "r²SCAN+rVV10 can choose the wrong magnetic order, or give one to a crystal that really has none."], "caution": "Some of these results are doubtful; see the notes after them.", "values": {"electron_mass_mₑ": 4.4, "electron_masses_by_direction_mₑ": {"along b": 2.6, "along c": 3.4, "normal to the bc plane": "over 50"}, "electron_density_of_states_mass_mₑ": 6.5, "effective_density_of_conduction_states_at_300_K_per_cm3": 4.2e+20, "distance_to_the_next_conduction_band_of_its_spin_eV": 0.03, "hole_mass_mₑ": 0.52, "hole_masses_by_direction_mₑ": {"at 17° from [101]": 0.36, "along b": 0.45, "at 11° from [10−1]": 1.3}, "hole_density_of_states_mass_mₑ": 0.57, "effective_density_of_valence_states_at_300_K_per_cm3": 1.1e+19, "distance_to_the_next_valence_band_of_its_spin_eV": 0.4}, "structure": {"cell": {"a": 6.899, "b": 3.996, "c": 7.637, "beta": 106.96}, "sites": [["Tl", "1a", 0, 0, 0], ["Tl", "1e", 0.5, 0.5, 0], ["Np", "1f", 0, 0.5, 0.5], ["Ge", "1g", 0.5, 0, 0.5], ["S", "2m", 0.2321, 0, 0.6973], ["S", "2n", 0.2622, 0.5, 0.3059]], "relaxed_in": "r²SCAN+rVV10", "starting_structure": "a calculated one from the Alexandria database"}, "ground_state": {"method": "r²SCAN+rVV10", "program": "dft", "energy_above_hull_meV_per_atom": 78, "magnetic_order": "antiferromagnetic"}, "notes_on_the_results": {"notes": ["Electrons: 2.62 mₑ along b, 3.42 along c and 69 normal to the bc plane, with a harmonic mean of 4.36. Their density-of-states mass, with all bands and valleys, is 6.49 mₑ. At the edge's own wavevector, the next band of its spin lies 0.27 eV higher. Among the states within 0.1 eV of the edge, that vertical distance falls to about 0.03 eV.", "The gap of these bands, 0.62 eV, is well under HSE06's, 1.21, so their edges may be other states than the real ones, or have other shapes.", "The magnetic cell is twice as large as the crystal's primitive cell. That folds the bands, so the next band can be the same one, brought from another wavevector."]}, "run_times": {"this_property": ["r²SCAN+rVV10 single point with band energies, 6 runs (16 atoms, 100 k-points, spin-polarised): from 67 s (bands at 125 k-points) to 3.6 min (bands at 295 k-points) on 16 vCPUs, summing to 14 min.", "BoltzTraP2, band interpolation and Boltzmann transport (16 atoms, 12 bands, 689 irreducible k-points): 24 s on 4 vCPUs (Intel Xeon).", "Together these used 3.7 vCPU-hours."]}}